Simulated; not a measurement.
{"formula": "Cu3GeO2(PO4)2", "space_group": "P2_1/m", "property": "band gap", "method": {"name": "HSE06, without phonons or spin–orbit coupling", "program": "dft", "known_error": "In our tests on nine magnetic oxides of copper, HSE06's gap was always wider than the measured one, by 1.4 eV on average."}, "notes": ["Whether the gap is direct is judged in the zone of the magnetic cell, which is twice as large as the crystal's primitive cell and folds its bands.", "Excitations within a partly filled d shell can absorb light far below this gap.", "The remaining notes are on the crystal's structure and ground state.", "r²SCAN can choose the wrong magnetic order, or give one to a crystal that really has none."], "values": {"band_gap_eV": 4.2, "gap_type": "indirect, but nearly direct", "least_direct_gap_eV": 4.23, "sizes_of_the_largest_moments_within_atomic_spheres_μB": {"Cu": 0.79}}, "structure": {"cell": {"a": 4.665, "b": 8.295, "c": 9.607, "beta": 104.33}, "sites": [["Cu", "2a", 0, 0, 0], ["Cu", "4f", 0.0562, 0.0656, 0.3326], ["Ge", "2e", 0.313, 0.25, 0.8235], ["P", "2e", 0.5032, 0.25, 0.1323], ["P", "2e", 0.5927, 0.25, 0.5464], ["O", "2e", 0.2967, 0.25, 0.43], ["O", "2e", 0.52, 0.25, 0.6966], ["O", "2e", 0.605, 0.25, 0.9859], ["O", "2e", 0.7947, 0.25, 0.2501], ["O", "4f", 0.1129, 0.0749, 0.8271], ["O", "4f", 0.232, 0.5984, 0.4657], ["O", "4f", 0.325, 0.0978, 0.1387]], "relaxed_in": "r²SCAN", "starting_structure": "a calculated one from the Materials Project"}, "ground_state": {"method": "r²SCAN", "program": "dft", "energy_above_hull_meV_per_atom": 17, "band_gap_eV": 1.56, "magnetic_order": "antiferromagnetic"}, "run_times": {"this_property": ["HSE06 single point with band energies (64 atoms, 8 k-points, bands at 3 k-points, spin-polarised): 1.8 min on 32 vCPUs (AMD EPYC)."]}}